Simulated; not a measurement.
{"formula": "Tb2CuGe4O12", "space_group": "P-1", "property": "surface energy and band edges", "of": {"face": "(1 1 1)", "termination": "GeO, with O at 0.38 Å beneath it as cut"}, "method": {"name": "r²SCAN on a slab", "program": "our DFT code", "known_error": "Magnets with a gap are untested, and on ten faces of other crystals ionisation energies were on average 0.8 eV too low in r²SCAN and 0.4 eV off in HSE06, and up to 1.7 and 1.1 too low."}, "notes": ["The slab was started in the crystal's magnetic order, and no other was tried at the face.", "The band edges are the crystal's own, and leave out the face's states in the gap.", "The moments are sizes, for each element's outermost atoms, however deep those lie. Each is within a sphere whose radius is about 0.4 of its atom's shortest bond, so a change in that bond at the face changes the value by that alone.", "The cut breaks 6.6 Tb–O (2.36 to 2.57 Å) and 3.3 Ge–O (1.73 Å) bonds per nm², besides 3.3 Cu–O (2.83 Å) contacts, for the two new faces together.", "The slab's atoms weren't shaken in DFT, so any distortion that orders the orbitals at the face may have been missed. In our tests with a U on six faces whose ions have a choice of orbitals, shaking lowered two surface energies, by 12 and 23%.", "The band edges leave out the 4f levels of Tb, which may really lie in the gap and set the ionisation energy or the affinity.", "The slab is bare and stoichiometric. A learned potential (PET-OMat) chose its cut and starting positions, from which r²SCAN relaxed it, with its middle held. A reconstruction may have been missed.", "The remaining notes are on the crystal's structure and ground state.", "Tb is calculated as trivalent, with its 4f electrons held in the core, so their moment and levels are left out. Its PAW file is pslibrary's, regenerated with an added f projector that was set by agreement with VASP.", "Tb's filled 4f level can really lie above the anions' bands, and narrow the gap greatly.", "r²SCAN can choose the wrong magnetic order, or give one to a crystal that really has none."], "caution": "Some of these results are doubtful; see the notes after them.", "values": {"surface_energy_J_per_m2": 0.84, "ionisation_energy_eV": 7.28, "electron_affinity_eV": 5.25, "gap_at_face_eV": 1.72, "filled_surface_states_above_valence_top_eV": 0.31, "tensile_surface_stress_averaged_over_directions_N_per_m": 0.2, "outer_atoms_move_out_from_slab_middle_A": {"Ge": -0.46, "O": -0.26}, "moment_within_spheres_of_topmost_atoms_μB": {"Cu": 0.66}, "their_moment_within_spheres_in_the_crystal_μB": {"Cu": 0.71}}, "structure": {"cell": {"a": 4.919, "b": 7.232, "c": 7.943, "alpha": 66.4, "beta": 87.1, "gamma": 77.28}, "sites": [["Tb", "2i", 0.0481, 0.7685, 0.4533], ["Cu", "1a", 0, 0, 0], ["Ge", "2i", 0.4208, 0.3829, 0.7961], ["Ge", "2i", 0.4608, 0.1677, 0.2218], ["O", "2i", 0.2192, 0.4214, 0.608], ["O", "2i", 0.2293, 0.0653, 0.3875], ["O", "2i", 0.2474, 1.0058, 0.7985], ["O", "2i", 0.2522, 0.7736, 0.1905], ["O", "2i", 0.2659, 0.3053, 0.0103], ["O", "2i", 0.4157, 0.6546, 0.7148]], "relaxed_in": "r²SCAN", "starting_structure": "a measured one from the Crystallography Open Database", "slab": {"atoms": 190, "thickness_A": 20.8, "surface_cell": {"a": 8.33, "b": 14.8, "gamma": 100.5}}}, "ground_state": {"method": "r²SCAN", "program": "our DFT code", "energy_above_hull_meV_per_atom": 21, "magnetic_order_without_4f_moments": "antiferromagnetic", "kind_of_order_is_decided_in_this_method": false}, "notes_on_the_results": {"notes": ["Relaxing forms new Ge–O bonds of 1.72 Å in place of severed ones.", "It moves O atoms by up to 2.2 Å, so the values are of a face that has rearranged, and may no longer end as it was cut.", "A calculation of the band edges in HSE06 failed, since the slab's spins changed in one of its runs.", "The remaining notes are on the crystal's structure and ground state.", "The magnetic order is undecided, since the lowest states are too close to rank with confidence.", "The gap depends on the order: in r²SCAN and on the same k-points, another state, with a net moment of 1.0 μB per formula unit, has a gap that is 0.10 eV narrower.", "Without a U, the gap in r²SCAN of a compound with moments on an open d shell can be several times too narrow."]}, "run_times": {"this_property": ["The learned potential PET-OMat, first guess at the structure, which DFT may not use (38 atoms): 15 s on 4 vCPUs (AMD EPYC).", "The learned potential PET-OMat, screening and relaxations of candidate slabs, 5 runs: from 11 s (at most 96 atoms) to 16 min (at most 200 atoms, 10 faces) on 16 vCPUs, summing to 30 min.", "Our DFT code, r²SCAN relaxation in a fixed cell, 8 runs (spin-polarised, cell with vacuum): from 79 s (76 atoms, 6 k-points, 6 steps) to 7.3 min (190 atoms, 6 k-points, 6 steps) on 16 vCPUs, summing to 32 min.", "Our DFT code, r²SCAN single point, 14 runs (spin-polarised): from 19 s (38 atoms, 36 k-points) to 4.8 min (190 atoms, 6 k-points, cell with vacuum) on 16 vCPUs, summing to 26 min.", "Our DFT code, r²SCAN single point with band energies, 5 runs (spin-polarised): from 18 s (38 atoms, 18 k-points, bands at 1 k-point) to 12 min (190 atoms, 6 k-points, bands at 17 k-points, cell with vacuum) on 16 vCPUs (AMD EPYC), summing to 34 min.", "Our DFT code, HSE06 single point with band energies (38 atoms, 18 k-points, bands at 3 k-points, spin-polarised): 22 min on 32 vCPUs (Intel Xeon).", "Our DFT code, HSE06 single point, 3 runs (spin-polarised, cell with vacuum): from 77 min (76 atoms, 4 k-points) to 3.6 h (114 atoms, 2 k-points) on 32 vCPUs (Intel Xeon), summing to 8.2 h.", "Together these used 307 vCPU-hours.", "These runs were for 4 cuts of its faces together."]}}